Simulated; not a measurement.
{"formula": "TlNi2S3", "space_group": "P-3m1", "property": "refractive index and optical absorption", "method": {"name": "r²SCAN by independent particles, moved to HSE06's gap, without excitons, local fields, phonons or spin–orbit coupling", "program": "dft"}, "notes": ["The onsets share the error of HSE06's gap. In our tests on eight compounds of Cr, Fe, Co or Ni without moments, HSE06's gap was always wider than the measured one, by 0.5 to 2.3 eV, about as much as it lay above plain r²SCAN's.", "Coordinates of k are in the reciprocal axes of the conventional cell."], "caution": "Some of these results are doubtful; see the notes after them.", "structure": {"cell": {"a": 6.661, "c": 6.032}, "sites": [["Tl", "2d", "1/3", "2/3", 0.3764], ["Ni", "1a", 0, 0, 0], ["Ni", "3e", 0.5, 0, 0], ["S", "6i", 0.1707, 0.8293, 0.8152]], "relaxed_in": "r²SCAN", "starting_structure": "a calculated one from the Alexandria database"}, "values": {"refractive_index_at_long_wavelengths": 4.04, "electronic_permittivity": 16.3, "refractive_index_at_589_nm": 3.92, "refractive_index_at_589_nm_by_polarisation": {"across c": 4.12, "along c": 3.49}, "birefringence_at_long_wavelengths": 0.178, "birefringence_at_589_nm": 0.63, "abbe_number": null, "onset_of_direct_absorption_at_1_per_μm_eV": 1.0, "onset_above_band_gap_eV": 0.02, "onset_of_direct_absorption_at_10_per_μm_eV": 1.4, "direct_absorption_at_589_nm_per_μm": 53, "efficiency_of_an_ideal_solar_cell_0.5_μm_thick_by_direct_absorption_percent": 30.5}, "ground_state": {"method": "r²SCAN", "program": "dft", "energy_above_hull_meV_per_atom": 0, "magnetic_order": "none"}, "notes_on_the_results": {"notes": ["The shift to HSE06's gap, of 0.52 eV, is probably set by d or f levels. It would then be false for the other transitions, and this spectrum far from the real one.", "Every transition is moved up by 0.52 eV, which makes the least direct gap 1.00 eV, as in HSE06. The band gap in HSE06 is 0.98 eV, and without phonons nothing is absorbed between the two.", "The transition across r²SCAN's least direct gap, at a point near k = (0, 0.43, 0.09), is weak: its Kane energy 2|p|²/m is 0.60 eV, as a mean over polarisations (0.44 across c and 0.93 along c). The first transition at that point whose mean Kane energy is 1 eV or more lies 1.30 eV higher.", "Up to 8 eV, the mean ε₂, smoothed by 0.1 eV, has peaks of 23 at 1.7 eV and 7.9 at 5.5 eV.", "Light of 589 nm lies above the direct gap, so the index there is the real part of a complex one, which we haven't tested and which can change fast with the wavelength. The mean index doesn't rise from 656 nm to 486, where it is 3.80 and 3.01, so it has no Abbe number.", "Sunlight (AM1.5G) offers 49.4 mA/cm² above the band gap of 0.98 eV, of which a film 500 nm thick on a mirror, with no reflection at its front, absorbs 48.1. With only the radiative loss of a perfect absorber with that gap, a film's efficiency would be 30.5%. That is as uncertain as the absorption near the edge.", "The shift exceeds the gap that it corrects, so the strength of the absorption near the edge is uncertain. If p, d or f levels of Tl form a band edge, spin–orbit coupling mixes them, which can brighten a weak or forbidden transition, though not one that parity forbids.", "The remaining notes are on the crystal's structure and ground state.", "Without spin–orbit coupling, a narrow gap in r²SCAN of a compound of Sb, Te, Hg or Tl can be too wide as well as too narrow."], "on_the_method": {"known_error": "In our test on pyrite, in which so large a shift was set by d levels, this method put the edge of absorption over 1 eV too high."}}, "run_times": {"this_property": ["HSE06 single point with band energies (12 atoms, 80 k-points, bands at 10 k-points): 74 s on 16 vCPUs (Intel Xeon).", "HSE06 single point (12 atoms, 80 k-points): 45 s on 16 vCPUs (Intel Xeon).", "r²SCAN single point with independent-particle optics (12 atoms, 162 k-points, 133 bands, k·p interpolation between the k-points): 88 s on 4 vCPUs (Intel Xeon).", "r²SCAN single point with independent-particle optics (12 atoms, 162 k-points, 1 k-point for the optics, 35 empty bands): 37 s on 4 vCPUs (Intel Xeon).", "Together these used 40 vCPU-minutes."]}}